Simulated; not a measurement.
{"material": "amorphous Ca₀.₉Hf₀.₁O₁.₁ on monolayer WS₂", "family": "amorphous insulators on monolayer channels", "design": {"channel": "WS2", "host": "Ca", "guest": "Hf", "share": 0.1, "nitrogen": 0}, "what": "one periodic stack of amorphous Ca₀.₉Hf₀.₁O₁.₁ and monolayer WS₂, with two interfaces", "formula": "Ca52Hf6W12H8O68S24", "method": "A stack is periodic, with one perfect trigonal prismatic sheet of 12 formula units between the two faces of a film of the insulator. The film was melted and quenched alone by the learned potential PET-MAD, with every mass set to 25 u, and four hydrogens on each face, which extra anions balance (two H₂O in an oxide). Restraints kept it within 21 Å, the anions apart, and each hydrogen on an anion near its face. That potential, with D3's dispersion, laid the sheet on the film and set the stack's height. Then r²SCAN+rVV10 relaxed its atoms for up to about eight steps at Γ, and r²SCAN at one other k-point lined up the sheet and the film's middle by the potentials at their atoms. The insulator's edges are medians over 6 cells of the glass alone, which PET-MAD quenched and r²SCAN relaxed. They are from PBE0 with 1/ε∞ of exact exchange, in one snapshot of PET-MAD's zero-point and 300 K vibrations. The sheet is cut from the 2H crystal, as r²SCAN+rVV10 relaxes that. Its edges are the free sheet's in HSE06, each moved as spin–orbit coupling moves r²SCAN's. The code is our DFT code, but for the crystal, the spin–orbit shifts and the glass's ε∞, which are VASP's.", "check_against_measurements": {"summary": "This method failed its check, against 20 barriers for holes by photoemission on MoS₂ and WS₂ of one or more layers. A change of insulator was 1.31 eV off (root mean square), where 0.5 was allowed and predicting no change gives 1.28. The values were 1.0 eV off, and the worst, one each of TiO₂ and ZnO, 2.5 eV. Three changes of channel on silica were 0.95 eV off, against 0.57. Six conduction edges by internal photoemission were from 0.4 eV too low to 1.4 eV too high. These figures are from before hydrogen was tethered to the anions in the melt. The channel's gap, which the barrier for electrons subtracts, is unchecked, as are the density, the permittivity and the bonds.", "properties": {}}, "caveats": ["The barriers rest on the dipoles of the film's faces, which the potential and the assumed amount of hydrogen set, and the standard errors leave that out. The potential feels no long-range field, and nothing keeps a film unpolarised. So a stack's barriers are for the film's middle, between faces whose own can differ by 2 eV. An insulator that is grown on a sheet may meet it quite differently, and its screening of the sheet's gap isn't included.", "A stack has a gap if r²SCAN gives it over 0.3 eV at its one k-point. The others are averaged in, and the mean is unsound if they are the majority.", "By our own rule, a cell is partly crystallised if its cations' strongest Bragg peak is over half a perfect crystal's. Glassy ones have 0.15 to 0.4 of it, and some lie between.", "The hybrid's gaps of these glasses can miss those of real films by about 2 eV either way. Silica's is 9.9 eV against a measured 8.9 (Afanas'ev and Stesmans, 2000).", "The quick quench leaves defects in some films, such as molecules of water, or silicon with under four anions."], "caution": "Some of these results are doubtful; see the notes after them.", "this_stack": {"electron_barrier_ev": 3.311, "hole_barrier_ev": -0.487, "r2scan_gap_at_one_k_point_ev": 0.543}, "mean_of_all_stacks": {"electron_barrier_ev": 2.823, "hole_barrier_ev": 0.002, "percent_with_a_gap": 93.75}, "partly_crystallised": false, "strongest_bragg_peak_of_the_cations": 0.24, "closest_pair_across_without_hydrogen": {"atoms": "S–O", "angstrom": 2.74}, "hydrogens_on_no_anion": 0, "oxygens_with_two_or_more_hydrogens": 0, "quench_ps": 14.1, "structure_from_learned_potential": {"lattice_angstrom": [[10.97, 0.0, 0.0], [-5.485, 9.5, 0.0], [0.0, 0.0, 25.393]], "sites_fractional": [["W", 0.1635, 0.6818, 0.061], ["S", 0.8302, 0.3493, 0.9976], ["S", 0.8295, 0.3484, 0.1203], ["W", 0.3302, 0.015, 0.0606], ["S", 0.9977, 0.6825, 0.9986], ["S", 0.9942, 0.68, 0.1212], ["W", 0.1626, 0.1846, 0.0592], ["S", 0.8297, 0.8485, 0.9989], ["S", 0.8305, 0.8501, 0.1219], ["W", 0.3307, 0.5169, 0.0601], ["S", 0.9959, 0.1821, 0.9974], ["S", 0.9959, 0.1839, 0.1205], ["W", 0.4978, 0.8485, 0.0618], ["S", 0.1651, 0.5184, 0.9985], ["S", 0.1628, 0.5147, 0.1219], ["W", 0.4961, 0.3496, 0.0594], ["S", 0.1627, 0.0165, 0.9997], ["S", 0.1634, 0.0179, 0.1203], ["W", 0.6631, 0.6819, 0.0607], ["S", 0.3298, 0.351, 0.9977], ["S", 0.3293, 0.3494, 0.1206], ["W", 0.83, 0.0162, 0.06], ["S", 0.4981, 0.6844, 0.9995], ["S", 0.497, 0.6812, 0.1226], ["W", 0.6626, 0.182, 0.0593], ["S", 0.3322, 0.8476, 0.0003], ["S", 0.33, 0.8491, 0.1229], ["W", 0.8285, 0.515, 0.0593], ["S", 0.4932, 0.1806, 0.9987], ["S", 0.4971, 0.1835, 0.1212], ["W", 0.9955, 0.8481, 0.0603], ["S", 0.6623, 0.5163, 0.9978], ["S", 0.6626, 0.5143, 0.1216], ["W", 0.9973, 0.3497, 0.0591], ["S", 0.6617, 0.0137, 0.9987], ["S", 0.6644, 0.0179, 0.1218], ["Hf", 0.9163, 0.4023, 0.3227], ["O", 0.3925, 0.4687, 0.544], ["Ca", 0.3312, 0.8388, 0.6084], ["Ca", 0.4829, 0.1918, 0.6962], ["O", 0.8203, 0.5694, 0.8479], ["Ca", 0.9087, 0.4311, 0.8718], ["O", 0.8721, 0.8801, 0.8676], ["O", 0.3986, 0.0147, 0.5362], ["O", 0.1285, 0.1647, 0.2292], ["Ca", 0.0164, 0.784, 0.8454], ["O", 0.2655, 0.1051, 0.4684], ["O", 0.2005, 0.8812, 0.8997], ["O", 0.7577, 0.9658, 0.2633], ["O", 0.4225, 0.8964, 0.8345], ["O", 0.4886, 0.4286, 0.8339], ["O", 0.6902, 0.7075, 0.7794], ["Ca", 0.933, 0.6209, 0.2434], ["O", 0.471, 0.5868, 0.3258], ["Ca", 0.4718, 0.7199, 0.402], ["Ca", 0.36, 0.3822, 0.622], ["Ca", 0.3236, 0.8281, 0.2598], ["Ca", 0.8508, 0.1868, 0.7328], ["Ca", 0.0959, 0.2216, 0.6821], ["O", 0.6797, 0.5937, 0.428], ["Ca", 0.1601, 0.8823, 0.5004], ["O", 0.7776, 0.4924, 0.3372], ["Hf", 0.509, 0.0502, 0.351], ["Ca", 0.3075, 0.5886, 0.6884], ["O", 0.5165, 0.5863, 0.6627], ["Ca", 0.5399, 0.7023, 0.5865], ["Ca", 0.161, 0.0678, 0.3856], ["Ca", 0.875, 0.9476, 0.7783], ["O", 0.2991, 0.6181, 0.6035], ["O", 0.6904, 0.1813, 0.6734], ["O", 0.6956, 0.9846, 0.7676], ["Ca", 0.6161, 0.338, 0.2823], ["O", 0.0339, 0.1658, 0.4189], ["O", 0.1145, 0.6646, 0.8062], ["Ca", 0.5024, 0.4927, 0.7432], ["O", 0.071, 0.6097, 0.3028], ["O", 0.4736, 0.9758, 0.4276], ["Ca", 0.269, 0.7108, 0.8777], ["Ca", 0.9273, 0.6664, 0.5756], ["Hf", 0.5526, 0.5298, 0.4934], ["Ca", 0.9394, 0.9375, 0.2418], ["Hf", 0.5854, 0.778, 0.2891], ["O", 0.1377, 0.4516, 0.8696], ["Ca", 0.1585, 0.3958, 0.3946], ["O", 0.4112, 0.8051, 0.7126], ["Ca", 0.3001, 0.596, 0.5067], ["Ca", 0.067, 0.4601, 0.5873], ["Ca", 0.6494, 0.2164, 0.5829], ["O", 0.3221, 0.5204, 0.7791], ["Ca", 0.2793, 0.105, 0.2725], ["O", 0.5232, 0.2276, 0.3875], ["O", 0.5455, 0.7308, 0.4893], ["O", 0.1476, 0.2103, 0.5927], ["Ca", 0.2685, 0.3948, 0.274], ["Ca", 0.9292, 0.0175, 0.5822], ["O", 0.9943, 0.9391, 0.3237], ["O", 0.8349, 0.3234, 0.7943], ["O", 0.8953, 0.0072, 0.673], ["O", 0.8176, 0.0096, 0.5091], ["O", 0.1263, 0.6804, 0.5415], ["O", 0.0481, 0.3301, 0.3141], ["O", 0.2806, 0.978, 0.6659], ["Ca", 0.8529, 0.4221, 0.6804], ["O", 0.0416, 0.1916, 0.7697], ["Ca", 0.2248, 0.1545, 0.7784], ["Ca", 0.7903, 0.8351, 0.4584], ["O", 0.4994, 0.2863, 0.6148], ["O", 0.8224, 0.3792, 0.2476], ["Ca", 0.2065, 0.2716, 0.4984], ["O", 0.6395, 0.2353, 0.8859], ["Ca", 0.8478, 0.6455, 0.7535], ["Ca", 0.7127, 0.1344, 0.2413], ["Ca", 0.5096, 0.7705, 0.7896], ["Ca", 0.1669, 0.7567, 0.3724], ["O", 0.4374, 0.1376, 0.7886], ["Ca", 0.2837, 0.0953, 0.5904], ["Ca", 0.0852, 0.4471, 0.7809], ["O", 0.8435, 0.4321, 0.5941], ["O", 0.9039, 0.6624, 0.6669], ["Ca", 0.472, 0.4161, 0.3762], ["Ca", 0.8286, 0.7193, 0.3568], ["O", 0.0812, 0.3938, 0.5036], ["Ca", 0.6336, 0.9478, 0.6777], ["O", 0.2847, 0.2599, 0.3341], ["Ca", 0.383, 0.0956, 0.8754], ["O", 0.2434, 0.217, 0.8696], ["Ca", 0.5896, 0.9555, 0.5075], ["O", 0.712, 0.8475, 0.3734], ["O", 0.5459, 0.3464, 0.4862], ["O", 0.4532, 0.7376, 0.2323], ["O", 0.0129, 0.7646, 0.4318], ["Ca", 0.8824, 0.0707, 0.3438], ["Ca", 0.0439, 0.8941, 0.6723], ["Hf", 0.4685, 0.1411, 0.4681], ["O", 0.3176, 0.2829, 0.7058], ["Ca", 0.6697, 0.5152, 0.6339], ["Ca", 0.6196, 0.0869, 0.8184], ["Ca", 0.7268, 0.4061, 0.4217], ["Ca", 0.8863, 0.2128, 0.4663], ["O", 0.3682, 0.4622, 0.4411], ["O", 0.4455, 0.352, 0.2378], ["O", 0.4955, 0.0939, 0.2672], ["O", 0.0607, 0.9008, 0.7657], ["O", 0.7299, 0.1815, 0.3319], ["O", 0.2963, 0.9696, 0.3392], ["O", 0.1258, 0.8584, 0.2293], ["O", 0.4757, 0.8546, 0.3279], ["Ca", 0.2807, 0.8748, 0.7581], ["Ca", 0.6674, 0.648, 0.8657], ["Hf", 0.3218, 0.452, 0.8523], ["Ca", 0.0357, 0.5642, 0.4658], ["O", 0.7536, 0.697, 0.2574], ["O", 0.7029, 0.6344, 0.5522], ["O", 0.2375, 0.6385, 0.4239], ["O", 0.5654, 0.916, 0.5946], ["O", 0.9293, 0.4006, 0.4039], ["O", 0.4474, 0.6428, 0.8767], ["O", 0.0554, 0.9066, 0.5757], ["O", 0.6751, 0.1962, 0.491], ["O", 0.6684, 0.4341, 0.7232], ["Ca", 0.6431, 0.3641, 0.8092], ["O", 0.0573, 0.4101, 0.6864], ["H", 0.1379, 0.1885, 0.1925], ["H", 0.451, 0.3574, 0.2001], ["H", 0.6805, 0.6246, 0.236], ["H", 0.1432, 0.879, 0.1924], ["H", 0.644, 0.2438, 0.9235], ["H", 0.1633, 0.8879, 0.9331], ["H", 0.8881, 0.9365, 0.8985], ["H", 0.1493, 0.1706, 0.8837]]}, "structure_after_r2scan": {"lattice_angstrom": [[10.97, 0.0, 0.0], [-5.485, 9.5, 0.0], [0.0, 0.0, 25.393]], "sites_fractional": [["W", 0.1501, 0.6921, 0.062], ["S", 0.8165, 0.3591, 0.9981], ["S", 0.8163, 0.3589, 0.1221], ["W", 0.3163, 0.0247, 0.0614], ["S", 0.9836, 0.6916, 0.9993], ["S", 0.9796, 0.6895, 0.1224], ["W", 0.1491, 0.1938, 0.0604], ["S", 0.8151, 0.8587, 0.9996], ["S", 0.8166, 0.8594, 0.1231], ["W", 0.3185, 0.5287, 0.0613], ["S", 0.9822, 0.1924, 0.9984], ["S", 0.983, 0.1944, 0.1226], ["W", 0.4848, 0.8573, 0.0633], ["S", 0.1516, 0.5285, 0.9993], ["S", 0.1492, 0.5247, 0.1234], ["W", 0.4822, 0.3591, 0.0606], ["S", 0.1496, 0.0266, 0.9995], ["S", 0.1491, 0.0262, 0.1218], ["W", 0.648, 0.692, 0.0616], ["S", 0.3165, 0.3618, 0.9988], ["S", 0.3161, 0.3602, 0.1222], ["W", 0.8171, 0.0266, 0.0612], ["S", 0.4841, 0.6946, 0.9996], ["S", 0.4838, 0.6913, 0.1252], ["W", 0.6497, 0.1925, 0.0605], ["S", 0.3204, 0.8574, 0.0014], ["S", 0.3173, 0.8586, 0.1243], ["W", 0.815, 0.5243, 0.0602], ["S", 0.4805, 0.1909, 0.9994], ["S", 0.4833, 0.1926, 0.1227], ["W", 0.9824, 0.8585, 0.0608], ["S", 0.6484, 0.5262, 0.9986], ["S", 0.6493, 0.5246, 0.1228], ["W", 0.983, 0.3596, 0.0602], ["S", 0.6487, 0.0235, 0.9997], ["S", 0.6517, 0.0278, 0.1236], ["Hf", 0.9222, 0.3954, 0.3215], ["O", 0.398, 0.4665, 0.5427], ["Ca", 0.3331, 0.834, 0.6071], ["Ca", 0.4872, 0.1918, 0.6954], ["O", 0.8197, 0.57, 0.847], ["Ca", 0.9317, 0.4527, 0.8647], ["O", 0.8779, 0.8791, 0.8676], ["O", 0.4054, 0.0134, 0.536], ["O", 0.1339, 0.1607, 0.2274], ["Ca", 0.0196, 0.7833, 0.8442], ["O", 0.2719, 0.1038, 0.4692], ["O", 0.1969, 0.8737, 0.903], ["O", 0.769, 0.9667, 0.263], ["O", 0.4224, 0.8955, 0.8359], ["O", 0.4946, 0.4278, 0.8337], ["O", 0.6914, 0.7078, 0.7784], ["Ca", 0.927, 0.6146, 0.2497], ["O", 0.4719, 0.5826, 0.3216], ["Ca", 0.472, 0.7135, 0.401], ["Ca", 0.3618, 0.3808, 0.6208], ["Ca", 0.3268, 0.8228, 0.2609], ["Ca", 0.8501, 0.1831, 0.7315], ["Ca", 0.0965, 0.2172, 0.6807], ["O", 0.6839, 0.5934, 0.4263], ["Ca", 0.1654, 0.8791, 0.4996], ["O", 0.7895, 0.497, 0.3333], ["Hf", 0.5102, 0.0447, 0.3515], ["Ca", 0.3105, 0.5849, 0.6878], ["O", 0.5202, 0.5841, 0.6622], ["Ca", 0.5434, 0.6976, 0.5858], ["Ca", 0.1658, 0.065, 0.3872], ["Ca", 0.8777, 0.9454, 0.7752], ["O", 0.3014, 0.6114, 0.6032], ["O", 0.6913, 0.1774, 0.6731], ["O", 0.6972, 0.9828, 0.7683], ["Ca", 0.6168, 0.3254, 0.2853], ["O", 0.0357, 0.1607, 0.4189], ["O", 0.1056, 0.6457, 0.8138], ["Ca", 0.5048, 0.4913, 0.7423], ["O", 0.0789, 0.6028, 0.3013], ["O", 0.4804, 0.9742, 0.4274], ["Ca", 0.2724, 0.7058, 0.8776], ["Ca", 0.931, 0.6632, 0.5751], ["Hf", 0.5583, 0.5288, 0.4923], ["Ca", 0.9458, 0.9341, 0.2419], ["Hf", 0.5966, 0.7789, 0.2895], ["O", 0.1452, 0.4443, 0.8728], ["Ca", 0.1602, 0.3938, 0.396], ["O", 0.4133, 0.8003, 0.7137], ["Ca", 0.3041, 0.5941, 0.506], ["Ca", 0.07, 0.4561, 0.5864], ["Ca", 0.6534, 0.2153, 0.5827], ["O", 0.3274, 0.5207, 0.7812], ["Ca", 0.2784, 0.0952, 0.2746], ["O", 0.5297, 0.2268, 0.385], ["O", 0.5507, 0.7295, 0.4882], ["O", 0.1488, 0.2065, 0.592], ["Ca", 0.2714, 0.3869, 0.275], ["Ca", 0.931, 0.0111, 0.5821], ["O", 0.0052, 0.9389, 0.3226], ["O", 0.8367, 0.3184, 0.7945], ["O", 0.8971, 0.0016, 0.6743], ["O", 0.8205, 0.0072, 0.5095], ["O", 0.1304, 0.6769, 0.5408], ["O", 0.0522, 0.3221, 0.314], ["O", 0.286, 0.9746, 0.666], ["Ca", 0.8568, 0.4205, 0.6806], ["O", 0.0439, 0.19, 0.7694], ["Ca", 0.2285, 0.1539, 0.7774], ["Ca", 0.7916, 0.8334, 0.4585], ["O", 0.5025, 0.2853, 0.6139], ["O", 0.8246, 0.3724, 0.2458], ["Ca", 0.2114, 0.2696, 0.4984], ["O", 0.6232, 0.2238, 0.8869], ["Ca", 0.8461, 0.6429, 0.752], ["Ca", 0.7108, 0.1247, 0.2426], ["Ca", 0.512, 0.7699, 0.7895], ["Ca", 0.1676, 0.7501, 0.3717], ["O", 0.4379, 0.1321, 0.7868], ["Ca", 0.2885, 0.0929, 0.5896], ["Ca", 0.0894, 0.428, 0.7805], ["O", 0.848, 0.4298, 0.5943], ["O", 0.9071, 0.6587, 0.6666], ["Ca", 0.4758, 0.4163, 0.3755], ["Ca", 0.8377, 0.7204, 0.3583], ["O", 0.0858, 0.3917, 0.5019], ["Ca", 0.6341, 0.9424, 0.6776], ["O", 0.2899, 0.2541, 0.3343], ["Ca", 0.3803, 0.0833, 0.8723], ["O", 0.2476, 0.2158, 0.8702], ["Ca", 0.5925, 0.9527, 0.5082], ["O", 0.7138, 0.8418, 0.369], ["O", 0.5517, 0.3462, 0.4829], ["O", 0.473, 0.7571, 0.2284], ["O", 0.0162, 0.7617, 0.4309], ["Ca", 0.8912, 0.0703, 0.3432], ["Ca", 0.0491, 0.8903, 0.6713], ["Hf", 0.4749, 0.1397, 0.468], ["O", 0.3187, 0.2827, 0.7052], ["Ca", 0.673, 0.5129, 0.6332], ["Ca", 0.6264, 0.0866, 0.8202], ["Ca", 0.7315, 0.4054, 0.4193], ["Ca", 0.8893, 0.2099, 0.4665], ["O", 0.3723, 0.4634, 0.4396], ["O", 0.4546, 0.3504, 0.238], ["O", 0.4934, 0.0852, 0.2662], ["O", 0.0664, 0.8972, 0.7652], ["O", 0.7323, 0.1802, 0.3304], ["O", 0.299, 0.9638, 0.3402], ["O", 0.1243, 0.8511, 0.2285], ["O", 0.4806, 0.8508, 0.3275], ["Ca", 0.2881, 0.879, 0.7556], ["Ca", 0.6719, 0.6499, 0.8636], ["Hf", 0.3297, 0.4506, 0.8536], ["Ca", 0.0375, 0.5607, 0.4656], ["O", 0.7529, 0.6974, 0.2591], ["O", 0.7087, 0.6333, 0.5508], ["O", 0.2393, 0.6358, 0.4238], ["O", 0.5665, 0.9088, 0.595], ["O", 0.9333, 0.3972, 0.4023], ["O", 0.4532, 0.6406, 0.8802], ["O", 0.0606, 0.9029, 0.5759], ["O", 0.68, 0.1946, 0.4909], ["O", 0.6697, 0.4311, 0.723], ["Ca", 0.6444, 0.3592, 0.8088], ["O", 0.0594, 0.4057, 0.6875], ["H", 0.1638, 0.1925, 0.192], ["H", 0.47, 0.3557, 0.2006], ["H", 0.6737, 0.6075, 0.2488], ["H", 0.1478, 0.8711, 0.1918], ["H", 0.6442, 0.2742, 0.9195], ["H", 0.1514, 0.889, 0.9326], ["H", 0.897, 0.9486, 0.8941], ["H", 0.1508, 0.1738, 0.8816]]}, "definitions": "The barrier for holes is the channel's valence edge less the insulator's, and that for electrons is the insulator's conduction edge less the channel's. By our own rule, the glass's valence edge passes over one filled level for every 20 anions, which in oxides usually puts it 0.2 to 0.7 eV under the highest, and with nitrogen can put it further. Its conduction edge passes over up to as many empty levels that are spread over fewer than ten atoms.", "notes_on_the_results": {"caveats": ["Half or more of this design's stacks partly crystallised, so its mean barriers aren't those of a wholly amorphous insulator."]}, "run_times": ["r²SCAN and HSE06 on the channel in our DFT code, 2 runs (3 to 12 atoms): 22 to 28 s each on 16 vCPUs (AMD EPYC, Intel Xeon).", "melt, quench and vibrations of the glass with PET-MAD, 6 runs (109 atoms): 2,020 to 2,781 s each on 4 vCPUs (AMD EPYC).", "r²SCAN relaxation of the glass in our DFT code, 6 runs (109 atoms): 121 to 894 s each on 16 vCPUs (AMD EPYC).", "levels of the glass in our DFT code, once with HSE06 and twice with dielectric-dependent PBE0, 6 runs (109 atoms): 330 to 530 s each on 16 vCPUs (AMD EPYC).", "melt and quench of the film with PET-MAD, 16 runs (134 atoms): 1,452 to 2,256 s each on 4 vCPUs (AMD EPYC, Intel Xeon).", "relaxation of the sheet on the film with PET-MAD and D3, 16 runs (170 atoms): 357 to 1,421 s each on 4 vCPUs (AMD EPYC, Intel Xeon).", "r²SCAN+rVV10 relaxation of the stack in our DFT code, 16 runs (170 atoms): 91 to 228 s each on 16 vCPUs (AMD EPYC, Intel Xeon)."]}